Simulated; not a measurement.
{"material": "amorphous Hf₈₃Sr₁₇ oxynitride with 43% N", "family": "amorphous high-κ oxides", "design": {"base": "Hf", "second": "Sr", "second_percent": 17, "third": null, "third_percent": 0, "fourth": null, "fourth_percent": 0, "nitrogen": 43}, "nominal_atomic_percent": {"Hf": 33.12, "N": 25.84, "O": 34.26, "Sr": 6.78}, "method": "One cell of this glass, which learned potentials quenched from the melt and DFT then relaxed. One cell's values scatter about the glass's. Springs kept the hot anions from pairing. So fast a quench leaves more disorder than a real glass has, and the composition may really crystallise or unmix. VASP then calculated the cells in r²SCAN+rVV10 at one k-point, without spin. A cell counts as relaxed if no force is over 0.15 eV/Å. A learned potential proposes how the ions follow a strain or a field, and directions in which it slides are pinned. That can leave one cell's modulus a fifth too high. The moduli are Voigt's averages, an upper bound. Neighbours are counted within 1.32 times the cation's usual distance to its three nearest anions, and their means are over the cations. The mean bond length averages each kind of bond's median. The formation energy is from the elements' crystals and molecules, whose runs had their own cutoff and k-meshes, with no correction. The electrons' responses are plain r²SCAN's. The spectrum is of independent electrons on a finer mesh, with the empty bands raised by HSE06's shift. Tauc's line is fitted where α is 30,000 to 200,000 per cm, and no gap is given where it ends well below the cells' lowest transitions. The index is at 633 nm, from ε∞ in a finite field, with that spectrum's dispersion.", "check_against_measurements": {"summary": "Against measurements on dense films and bulk glasses of oxides and oxynitrides, this method's mean error, and its root-mean-square error in a change, were: density 1% low and 5% (45 cases); Young's modulus 18% low and 21% (29 cases); index 1% high and 3% (34 cases); dielectric constant κ 3% low and 37% (76 cases); Tauc gap 13% low and 23% (31 cases, and 1 with no value). Over amorphous materials of all sorts, they were 1% high and 2% for 50 bond lengths, and 1% high and 13% for 53 coordination numbers. No formation energy or thermal conductivity was compared.", "properties": {"density": {"bar": "met", "least_change_taken_as_resolved": "12%"}, "Young's modulus": {"bar": "missed, with an error in a change of 21% (23% among films), against a bar of 11% and 64% for predicting no change", "least_change_taken_as_resolved": "26%"}, "refractive index": {"bar": "missed, with an error in a change of 4.1% among films, against a bar of 3.5% and 19% for predicting no change", "least_change_taken_as_resolved": "7%"}, "dielectric constant κ": {"bar": "missed, with an error in a change of 37% (45% among films), against a bar of 15% and 90% for predicting no change", "least_change_taken_as_resolved": "57%"}, "Tauc gap": {"bar": "missed, with an error in a change of 23%, against a bar of 9% and 39% for predicting no change", "least_change_taken_as_resolved": "26%"}, "mean bond length": {"bar": "missed, with an error in a change of 2.7% among films, against a bar of 2% and 22% for predicting no change", "least_change_taken_as_resolved": "4%"}, "mean coordination number": {"bar": "missed, with an error in a change of 13% (15% among films), against a bar of 10% and 69% for predicting no change", "least_change_taken_as_resolved": "17%"}}}, "atoms_in_the_cell": {"Hf": 34, "N": 26, "O": 36, "Sr": 7}, "density_g_per_cm3": 8.808, "youngs_modulus_gpa": 128.988, "mean_coordination": 5.756, "mean_bond_length_angstrom": 2.2, "formation_energy_ev_per_atom": -2.819, "bulk_modulus_gpa": 116.511, "shear_modulus_gpa": 49.027, "failures": [], "structure_from_the_learned_potential": {"cubic_cell_side_angstrom": 11.292, "positions_angstrom": {"Hf": [[3.894, 4.447, 7.96], [3.47, 8.232, 7.081], [8.225, 3.856, 8.074], [6.495, 4.707, 4.846], [0.558, 0.962, 11.228], [0.25, 5.775, 3.627], [1.794, 8.674, 4.346], [6.384, 6.296, 8.039], [9.143, 6.708, 6.387], [1.69, 2.136, 8.142], [7.422, 1.276, 5.337], [6.545, 7.962, 0.033], [3.101, 3.08, 10.967], [3.79, 7.119, 10.04], [8.73, 1.799, 0.077], [9.435, 10.138, 0.072], [3.093, 5.68, 1.424], [11.288, 4.266, 0.243], [7.191, 9.4, 5.768], [4.087, 11.199, 7.265], [3.443, 5.49, 4.764], [6.661, 9.761, 8.685], [1.065, 11.09, 6.303], [9.634, 0.365, 7.919], [4.265, 2.404, 5.151], [4.263, 10.692, 4.129], [10.232, 2.962, 5.893], [7.283, 10.386, 2.418], [4.941, 7.883, 2.905], [9.911, 9.575, 4.017], [9.356, 7.129, 9.949], [5.844, 2.087, 9.325], [9.368, 3.54, 2.743], [0.933, 9.748, 9.122]], "N": [[6.619, 8.519, 1.962], [10.078, 0.388, 9.988], [5.366, 0.512, 5.719], [5.179, 6.106, 3.929], [3.215, 9.159, 2.981], [10.508, 2.492, 0.99], [2.157, 11.253, 8.299], [8.75, 8.209, 5.066], [8.095, 10.795, 4.33], [4.269, 6.513, 7.907], [2.201, 6.251, 3.166], [4.638, 4.296, 6.062], [0.464, 10.334, 4.474], [0.028, 1.576, 6.872], [7.854, 10.697, 7.329], [1.107, 2.758, 10.03], [6.256, 2.731, 4.438], [10.479, 5.197, 1.971], [8.493, 2.146, 6.895], [7.888, 0.115, 0.756], [7.515, 5.29, 6.537], [2.903, 9.921, 5.793], [7.779, 2.62, 9.768], [7.96, 8.956, 10.187], [5.113, 9.346, 7.375], [11.001, 10.174, 7.508]], "O": [[9.118, 2.203, 4.293], [5.925, 4.053, 8.557], [10.734, 5.664, 10.223], [5.647, 9.11, 4.457], [10.98, 10.949, 1.191], [7.845, 3.07, 1.447], [10.015, 7.317, 8.045], [2.269, 8.19, 8.745], [5.791, 6.521, 10.016], [11.181, 3.731, 4.169], [2.024, 4.028, 7.366], [11.254, 7.886, 3.442], [1.802, 4.155, 1.026], [1.655, 10.455, 10.86], [8.072, 5.656, 9.135], [2.417, 7.125, 5.701], [9.234, 9.317, 2.115], [10.055, 4.332, 7.399], [2.863, 1.51, 6.376], [3.731, 2.524, 8.891], [4.343, 4.108, 1.07], [4.927, 8.913, 10.347], [3.362, 5.023, 9.987], [3.082, 3.69, 3.993], [10.792, 6.096, 5.488], [2.281, 7.001, 0.105], [10.752, 8.661, 10.509], [5.006, 1.986, 11.056], [3.542, 1.181, 3.638], [8.152, 4.878, 3.66], [5.422, 11.114, 2.432], [2.426, 1.483, 0.782], [7.304, 7.95, 7.448], [8.09, 6.615, 0.298], [5.444, 0.18, 8.917], [4.694, 6.929, 1.021]], "Sr": [[0.649, 5.864, 8.023], [6.674, 4.655, 11.222], [8.584, 6.963, 2.594], [4.012, 10.907, 0.173], [1.487, 2.185, 2.979], [5.527, 2.249, 2.126], [0.964, 8.714, 1.201]]}}, "structure_relaxed_by_dft": {"cubic_cell_side_angstrom": 11.285, "positions_angstrom": {"Hf": [[3.897, 4.441, 7.964], [3.466, 8.219, 7.109], [8.218, 3.86, 8.07], [6.507, 4.715, 4.833], [0.564, 0.969, 11.226], [0.242, 5.769, 3.638], [1.793, 8.638, 4.346], [6.383, 6.297, 8.037], [9.109, 6.757, 6.396], [1.684, 2.146, 8.131], [7.438, 1.285, 5.326], [6.542, 7.94, 0.02], [3.115, 3.088, 10.972], [3.777, 7.101, 10.064], [8.715, 1.793, 0.077], [9.428, 10.124, 0.069], [3.092, 5.675, 1.464], [0.016, 4.27, 0.242], [7.16, 9.418, 5.763], [4.074, 11.178, 7.258], [3.441, 5.478, 4.783], [6.66, 9.761, 8.683], [1.067, 11.096, 6.288], [9.633, 0.377, 7.918], [4.25, 2.405, 5.146], [4.251, 10.673, 4.105], [10.231, 2.977, 5.9], [7.267, 10.364, 2.407], [4.938, 7.866, 2.892], [9.907, 9.595, 3.989], [9.356, 7.124, 9.946], [5.838, 2.081, 9.299], [9.381, 3.518, 2.733], [0.925, 9.747, 9.132]], "N": [[6.623, 8.488, 1.96], [10.091, 0.389, 9.993], [5.343, 0.512, 5.711], [5.173, 6.097, 3.917], [3.2, 9.153, 2.985], [10.511, 2.486, 1.002], [2.152, 11.258, 8.313], [8.733, 8.231, 5.044], [8.087, 10.795, 4.317], [4.269, 6.511, 7.922], [2.19, 6.297, 3.199], [4.635, 4.296, 6.056], [0.476, 10.329, 4.466], [0.018, 1.575, 6.869], [7.848, 10.721, 7.325], [1.121, 2.767, 10.033], [6.253, 2.735, 4.436], [10.485, 5.2, 1.965], [8.503, 2.154, 6.886], [7.85, 0.096, 0.723], [7.516, 5.296, 6.54], [2.9, 9.901, 5.798], [7.778, 2.612, 9.757], [7.966, 8.927, 10.164], [5.157, 9.323, 7.323], [10.995, 10.17, 7.506]], "O": [[9.121, 2.185, 4.288], [5.932, 4.046, 8.534], [10.732, 5.656, 10.215], [5.649, 9.121, 4.41], [10.969, 10.954, 1.206], [7.839, 3.053, 1.448], [10.023, 7.327, 8.05], [2.273, 8.2, 8.778], [5.782, 6.497, 10.014], [11.169, 3.724, 4.161], [2.026, 4.031, 7.346], [11.213, 7.888, 3.456], [1.821, 4.159, 1.032], [1.656, 10.452, 10.876], [8.066, 5.664, 9.125], [2.445, 7.12, 5.722], [9.207, 9.329, 2.087], [10.066, 4.307, 7.432], [2.837, 1.489, 6.361], [3.733, 2.519, 8.875], [4.363, 4.12, 1.084], [4.935, 8.902, 10.309], [3.367, 5.012, 9.989], [3.053, 3.694, 3.984], [10.75, 6.079, 5.489], [2.256, 6.973, 0.132], [10.745, 8.656, 10.517], [5.02, 2.019, 11.04], [3.552, 1.187, 3.622], [8.157, 4.876, 3.654], [5.399, 11.095, 2.396], [2.437, 1.491, 0.79], [7.324, 7.943, 7.408], [8.084, 6.601, 0.293], [5.426, 0.162, 8.918], [4.675, 6.945, 1.0]], "Sr": [[0.639, 5.849, 8.027], [6.661, 4.64, 11.23], [8.616, 6.957, 2.586], [4.013, 10.906, 0.148], [1.468, 2.126, 3.0], [5.512, 2.232, 2.124], [0.968, 8.727, 1.214]]}}, "run_times": ["melt and quench on the learned potential PET-MAD-S 1.6 (with VASP's single points, to correct its pressure), 6 runs (100 to 103 atoms): 8,200 to 9,541 s each on 4 vCPUs (AMD EPYC).", "r²SCAN+rVV10 relaxation in VASP, 6 runs (100 to 103 atoms): 326 to 2,288 s each on 16 vCPUs (AMD EPYC, Intel Xeon).", "r²SCAN response to a field in VASP, 4 runs (100 to 101 atoms): 987 to 2,360 s each on 16 vCPUs (AMD EPYC, Intel Xeon).", "r²SCAN+rVV10 force constants in VASP, 4 runs (100 to 101 atoms): 622 to 1,404 s each on 16 vCPUs (AMD EPYC, Intel Xeon).", "r²SCAN+rVV10 elastic constants in VASP, 6 runs (100 to 103 atoms): 820 to 1,766 s each on 16 vCPUs (AMD EPYC, Intel Xeon).", "HSE06 levels in VASP, 4 runs (100 to 101 atoms): 348 to 771 s each on 16 vCPUs (AMD EPYC).", "r²SCAN optical spectrum in VASP, 4 runs (100 to 101 atoms): 679 to 1,123 s each on 16 vCPUs (AMD EPYC, Intel Xeon)."]}